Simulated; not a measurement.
{"formula": "SrBi2O6", "space_group": "P-31m", "property": "core-level binding energy in X-ray photoemission", "of": {"line": "Sr 3d5/2"}, "method": {"name": "HSE06 without the valence electrons' spin–orbit coupling, with a core electron taken out of one atom in a supercell of 54 atoms, and the valence electrons relaxed (ΔSCF)", "program": "dft", "known_error": "In our tests without moments, this calculation in HSE06 put 15 measured lines of elements past Ti too low by 0.4 to 2.8 eV, so only differences between one element's crystals should be set against measurements."}, "notes": ["The hole leaves the supercell charged. The DFT code adds 0.52 eV for its periodic images, with the electrons' permittivity of 3.2 to 4.5 that it gives in r²SCAN.", "Counted from the valence band's top, an energy tells as much of that top as of the atom's charge, and a spectrum that is counted from the Fermi level would lie higher.", "The energies are the calculation's own, with no measured line to set their scale. In the supercell, the DFT code's search for a lower state of the electrons was off. Satellites, vibrations and surfaces are left out.", "The remaining notes are on the crystal's structure and ground state.", "The gap in r²SCAN is typically 20 to 30% too narrow, by our tests."], "caution": "The crystal's structure or ground state is in some doubt; see the notes after the results.", "values": {"binding_energy_from_the_valence_band_top_eV": 128.89, "counted_from": "the valence band's top"}, "structure": {"cell": {"a": 5.571, "c": 5.368}, "sites": [["Sr", "1a", 0, 0, 0], ["Bi", "2d", "1/3", "2/3", 0.5], ["O", "6k", 0.3707, 0, 0.283]], "relaxed_in": "r²SCAN", "starting_structure": "a measured one from the Crystallography Open Database"}, "ground_state": {"method": "r²SCAN", "program": "dft", "energy_above_hull_meV_per_atom": 21, "magnetic_order": "none"}, "notes_on_the_results": {"notes": ["The same calculation in plain r²SCAN gives 131.06 eV. Part of that difference is the core's own, and alike in all of the element's crystals.", "The remaining notes are on the crystal's structure and ground state.", "Learned potentials relaxed some other structures of this formula and put them higher, and DFT didn't calculate them, so one may still be lower."]}, "run_times": {"this_property": ["HSE06 single point (9 atoms, 108 k-points): 30 s on 16 vCPUs (AMD EPYC).", "r²SCAN DFPT permittivity and Born charges with their ground state (9 atoms, 150 k-points, 288-point k-mesh for the field's response in a reduced basis): 52 s on 16 vCPUs (AMD EPYC).", "pydefect, image-charge correction: 2 s on 4 vCPUs (AMD EPYC).", "HSE06 ΔSCF core-level binding energy from a ground state and a spin-polarised core-hole run (54 atoms, 18 k-points): 9.9 min on 32 vCPUs (AMD EPYC).", "r²SCAN single point (9 atoms, 108 k-points): 4 s on 4 vCPUs (Intel Xeon).", "r²SCAN ΔSCF core-level binding energy from a ground state and a spin-polarised core-hole run (54 atoms, 18 k-points): 28 s on 16 vCPUs (AMD EPYC).", "Together these used 5.8 vCPU-hours."]}}